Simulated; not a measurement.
{"formula": "C10H14Cl2CoN2O2", "space_group": "P-1", "property": "magnetic ordering temperature, exchange couplings and magnons", "method": {"name": "r²SCAN+rVV10 fit to collinear orders' energies, with a classical Monte Carlo", "program": "The DFT code and UppASD 6.0.2", "known_error": "On insulators in our tests, it came within a quarter of the measured ordering temperature for 8 of 17, and was mostly too high."}, "notes": ["The couplings are from the energies of collinear orders, with the relaxed crystal held. 14 runs were made, in cells of up to 62 atoms. The k-meshes have 18 to 27 points.", "They are fitted to E = −Σ J e·e over pairs of unit vectors, so a positive J favours parallel spins. There are 7 couplings, out to 9.2 Å, which take in those of longer bonds. They have as many terms as there are energies, so nothing tests the fit.", "The magnons are from linear spin-wave theory without anisotropy.", "The Curie–Weiss temperature is much rougher than an ordering temperature, and can have the wrong sign where couplings compete.", "A coupling's neighbours are the number of such pairs that an atom of its first site has, on average.", "With the same couplings, quantum spins S would have mean-field and Curie–Weiss temperatures (S + 1)/S times as large as these classical ones.", "The remaining notes are on the crystal's structure and ground state.", "Without a U, the gap in r²SCAN+rVV10 of a compound with moments on an open d shell can be several times too narrow.", "r²SCAN+rVV10 can choose the wrong magnetic order, or give one to a crystal that really has none."], "caution": "Some of these results are doubtful; see the notes after them.", "values": {"neel_temperature_K": 3.9, "mean_field_temperature_K": 7.4, "curie_weiss_temperature_K": -7.8, "model_keeps_the_order": true, "magnon_bandwidth_meV": 1.3, "fastest_magnon_speed_km_per_s": 1.0, "slowest_magnon_speed_km_per_s": 0.17, "mean_spins_with_what_they_induce_μB": {"Co": 3.0}, "chief_couplings": [{"pair": "Co–Co", "distance_Å": 6.1, "neighbours": 2, "spins": "opposed", "J_meV": -0.36}, {"pair": "Co–Co", "distance_Å": 6.45, "neighbours": 2, "spins": "opposed", "J_meV": -0.6}, {"pair": "Co–Co", "distance_Å": 8.25, "neighbours": 2, "spins": "parallel", "J_meV": -0.01}, {"pair": "Co–Co", "distance_Å": 8.4, "neighbours": 2, "spins": "parallel", "J_meV": 0.0}, {"pair": "Co–Co", "distance_Å": 8.85, "neighbours": 2, "spins": "opposed", "J_meV": 0.0}, {"pair": "Co–Co", "distance_Å": 9.0, "neighbours": 2, "spins": "parallel", "J_meV": -0.01}, {"pair": "Co–Co", "distance_Å": 9.15, "neighbours": 2, "spins": "opposed", "J_meV": -0.03}]}, "structure": {"cell": {"a": 6.098, "b": 6.448, "c": 8.397, "alpha": 108.15, "beta": 103.51, "gamma": 97.77}, "sites": [["N", "2i", 0.0284, 0.148, 0.2672], ["H", "2i", 0.0895, 0.3827, 0.7628], ["H", "2i", 0.2475, 0.4074, 0.047], ["H", "2i", 0.2975, 0.7878, 0.4564], ["H", "2i", 0.3246, 0.9267, 0.7736], ["H", "2i", 0.3834, 0.2327, 0.333], ["H", "2i", 0.4161, 0.2469, 0.0038], ["H", "2i", 0.4398, 0.3916, 0.6555], ["Co", "1a", 0, 0, 0], ["C", "2i", 0.0733, 0.3165, 0.6241], ["C", "2i", 0.1425, 0.7755, 0.4979], ["C", "2i", 0.1579, 0.8555, 0.6747], ["C", "2i", 0.2378, 0.2349, 0.386], ["C", "2i", 0.2675, 0.3223, 0.5643], ["O", "2i", 0.2746, 0.2591, 0.0395], ["Cl", "2i", 0.2739, 0.7622, 0.0704]], "relaxed_in": "r²SCAN+rVV10", "starting_structure": "a measured one from the Crystallography Open Database"}, "ground_state": {"method": "r²SCAN+rVV10", "program": "dft", "energy_above_hull_meV_per_atom": 167, "magnetic_order": "antiferromagnetic"}, "notes_on_the_results": {"notes": ["All of one atom's couplings add up to: Co +1.91 meV. In such a sum each counts as positive where it favours this order. In the model, parallel spins lie 2.0 meV per spin above this order, with the structure held.", "In the model this order is stable against every small turn, so no spiral, canting or other order lies lower.", "In one direction its order has next to no stiffness, since its layers or chains are hardly coupled or since couplings cancel, and a lone layer or chain of such spins never quite orders. So the Monte Carlo's figure is only an estimate: the temperature at which the order spreads across the finite sample that was simulated, or across one of its layers. Whether and where the real crystal orders would depend on its anisotropy and on quantum fluctuations, which are left out.", "The remaining notes are on the crystal's structure and ground state.", "Its volume ends 6% smaller than in the measured structure from which it began. The calculation leaves out thermal and zero-point expansion."]}, "run_times": {"this_property": ["r²SCAN+rVV10 single point, 14 runs (62 atoms, spin-polarised): from 21 s (24 k-points) to 84 s (3×3×3 k-mesh) on 16 vCPUs (Intel Xeon), summing to 9.3 min.", "UppASD, classical Heisenberg Monte Carlo temperature scan with the model's ground state and spin waves (2 spins and 14 couplings per cell, supercells of some thousands of spins): 14 s on 16 vCPUs (Intel Xeon).", "Together these used 2.5 vCPU-hours."]}}